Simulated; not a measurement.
{"reaction": "[Ga(SiH3)3]2 → 2 Ga(SiH3)3", "what": "Splitting the dimer of tris(silyl)gallium, in the gas", "ligands": {"SiH3": "silyl"}, "about": "Each species is calculated as one uncharged molecule in vacuum, in its lowest form found, whatever its form in a real solid, liquid or vapour. Molecules are chosen to fill series, and some have never been made.", "series": ["Splitting the dimer of M(SiH3)3, in the gas", "Splitting the dimer of GaZ3, in the gas"], "method": {"program": "The DFT code, in Gaussian basis sets, with all electrons and scalar relativity (X2C).", "structures": "Shapes, conformers and spins were searched with the learned potential OrbMol-v2. The lowest few of each spin were then relaxed in PBE0-D3(BJ), which also gave the harmonic vibrations. That used x2c-TZVPPall on C and H, and the energies' basis on other atoms.", "energies": "Single points on those structures, each with a search for lower electronic states, in x2c-TZVPPall (quadruple zeta from K on) with added diffuse functions, and with no counterpoise correction. Open shells are unrestricted, and so is a singlet where that lowers it. Each species has the spin that is lowest in ωB97M-V, which is the main method. ωB97M(2) is a double hybrid.", "CCSD(T)": "On restricted Hartree–Fock orbitals, in x2c-TZVPPall, plus MP2's change on going to x2c-QZVPPall with added diffuse functions. Hf to Hg instead have cc-pwCVTZ-PP and cc-pwCVQZ-PP, with core potentials. The valence is correlated, with any shells just under it, and the rest is frozen. It isn't extrapolated to a complete basis.", "thermal_terms": "An ideal gas at 1 bar, of rigid rotors with PBE0-D3(BJ)'s unscaled harmonic vibrations. The entropy of modes under about 100 cm⁻¹ is damped by Grimme's formula. Only one conformer counts, so entropies and free energies of floppy molecules are rough. All the methods share these terms, and the spin–orbit shift.", "charges_and_bond_orders": "Intrinsic charges and spin populations come from the DFT code's own form of intrinsic atomic orbitals, and bond orders are Wiberg–Mayer indices in similar orbitals.", "spin_orbit_coupling": "Only degenerate radicals' first-order lowering is counted, from their PBE0 orbitals, or for a free atom from the DFT code's built-in PBE atom."}, "check_against_measurements": "This reaction counts as unchecked, as the check had too few cases like it. On 20 measured enthalpies of splitting dimers (halides of Li, Na, K, Al, Ga, In, Sn and Fe, and Al2Me6), ωB97M-V is off by a mean of 5 kJ/mol (3.1%), and passes the marks that were set beforehand.", "check_of_the_search": "Of 139 random reactions that were searched again, with 2.5 times the effort and other random starts, 0 of 263 species and 2 of 32 saddles came out over 4 kJ/mol lower. The largest fall in a barrier was 41 kJ/mol (13%). The reaction enthalpies moved by a mean of 0.1 kJ/mol (0.04%). That leaves out 1 whose repeat hadn't ended.", "products_less_reactants": {"enthalpy_at_298_K_kJ_per_mol": {"ωB97M-V": 89.6, "PBE0-D3(BJ)": 110.2, "r²SCAN-D4": 109.4, "ωB97M(2)": 91.8, "CCSD(T)": 94.2}, "agreement": "The 5 values agree on its sign. They span 21 kJ/mol, or 23% of ωB97M-V's.", "its_parts_kJ_per_mol": {"ωB97M-V electronic energy": 96.2, "spin–orbit shift": 0.0, "PBE0-D3(BJ) zero-point energy": -7.3, "heating to 298 K": 0.7}, "PBE0-D3(BJ)_entropy_at_298_K_J_per_mol_K": 198, "ωB97M-V_Gibbs_energy_at_1_bar_kJ_per_mol": {"298 K": 31, "500 K": -9, "700 K": -48}, "D3(BJ)_dispersion's_part_of_PBE0's_value_kJ_per_mol": 41.4}, "ceilings_on_the_rate": {"method": "A rough ceiling, as no path was searched: the equilibrium constant, times the rate at which the two products would rejoin if every collision of hard spheres 5 Å across did so, and at most kT/h. A barrier to rejoining, a change of spin or the need to line up makes the real rate lower, perhaps by powers of ten. It's the forward rate alone, in the high-pressure limit, so a small molecule at a reactor's pressure can be far slower, and a surface far faster. The rates aren't checked against measurements, and an error of 10 kJ/mol changes one 8-fold at 300 °C. The methods share their entropies, whose error can be tenfold too, and isn't in the spread.", "200 °C": {"log10_of_the_rate_per_s": {"ωB97M-V": 9.8, "PBE0-D3(BJ)": 7.5, "r²SCAN-D4": 7.6, "ωB97M(2)": 9.5, "CCSD(T)": 9.3}, "spread_across_methods_in_powers_of_ten": 2.3, "in_ωB97M-V": {"set_by": "the products' parting", "ΔH_kJ_per_mol": 87, "log10_of_the_prefactor_of_exp(−ΔH/RT)_per_s": 19.4}}, "300 °C": {"log10_of_the_rate_per_s": {"ωB97M-V": 11.4, "PBE0-D3(BJ)": 9.6, "r²SCAN-D4": 9.6, "ωB97M(2)": 11.2, "CCSD(T)": 11.0}, "spread_across_methods_in_powers_of_ten": 1.9, "in_ωB97M-V": {"set_by": "the products' parting", "ΔH_kJ_per_mol": 86, "log10_of_the_prefactor_of_exp(−ΔH/RT)_per_s": 19.2}}, "400 °C": {"log10_of_the_rate_per_s": {"ωB97M-V": 12.6, "PBE0-D3(BJ)": 11.0, "r²SCAN-D4": 11.1, "ωB97M(2)": 12.4, "CCSD(T)": 12.2}, "spread_across_methods_in_powers_of_ten": 1.6, "in_ωB97M-V": {"set_by": "the products' parting", "ΔH_kJ_per_mol": 84, "log10_of_the_prefactor_of_exp(−ΔH/RT)_per_s": 19.1}}}, "species": [{"species": "[Ga(SiH3)3]2", "name": "tris(silyl)gallium dimer", "formula": "H18Ga2Si6", "spin": "singlet", "starts_relaxed": {"by the learned potential": 40, "by DFT, until clearly higher": 5}, "in_PBE0-D3(BJ)": {"bonds_to_the_centre": [{"ligand": "SiH3", "count": 2, "distances_Å": {"Ga–Si": 2.4}, "bond_order": 0.94, "relaxed_force_constant_N_per_m": 133, "ligand's_intrinsic_charge_e": 0.0}, {"ligand": "SiH3", "count": 2, "distances_Å": {"Ga–Si": 2.389}, "bond_order": 0.96, "relaxed_force_constant_N_per_m": 141, "ligand's_intrinsic_charge_e": -0.01}, {"ligand": "SiH3", "count": 2, "binds": "bridging", "distances_Å": {"Ga–Si": [2.591, 2.594]}, "sum_of_those_bonds'_orders": 1.0, "ligand's_intrinsic_charge_e": 0.06}], "angles_degrees": {"Si–Ga–Si": [94, 95, 110, 111, 115, 130]}, "distance_between_the_centres_Å": 2.549, "bond_order_between_the_centres": 0.52, "centre's_charge_e": {"intrinsic": -0.05, "Bader": 0.24}, "dipole_moment_D": 0.22, "highest_filled_level_eV": -7.2, "orbital_gap_eV": 5.05, "zero_point_energy_kJ_per_mol": 388.3, "entropy_at_298_K_J_per_mol_K": 640, "strongest_harmonic_infrared_bands_[cm⁻¹,km/mol]": [[819, 494], [846, 1363], [935, 255], [2193, 396], [2212, 378]], "atoms_Å": "Ga 0.000 0.000 0.000; Si 0.226 -2.369 0.307; H 1.166 -2.653 1.425; H -1.087 -2.990 0.625; H 0.764 -3.006 -0.926; Si 1.619 1.646 -0.614; H 1.458 2.033 -2.041; H 1.463 2.868 0.221; H 3.002 1.130 -0.423; Si -1.888 -0.179 -1.766; H -2.798 0.840 -2.363; H -2.604 -1.473 -1.651; H -0.745 -0.334 -2.713; Ga -2.217 1.190 0.413; Si -0.809 0.405 2.436; H -1.344 -0.862 2.993; H 0.651 0.494 2.728; H -1.450 1.558 3.131; Si -4.189 -0.018 1.052; H -4.762 0.538 2.308; H -5.222 0.085 -0.015; H -3.880 -1.456 1.270; Si -1.903 3.518 -0.023; H -3.206 4.197 -0.262; H -1.053 3.718 -1.228; H -1.238 4.181 1.130"}}, {"species": "Ga(SiH3)3", "name": "tris(silyl)gallium", "formula": "H9GaSi3", "spin": "singlet", "starts_relaxed": {"by the learned potential": 16, "by DFT, until clearly higher": 3}, "in_PBE0-D3(BJ)": {"bonds_to_the_centre": [{"ligand": "SiH3", "count": 3, "distances_Å": {"Ga–Si": 2.407}, "bond_order": 0.98, "relaxed_force_constant_N_per_m": 130, "ligand's_intrinsic_charge_e": -0.05}], "angles_degrees": {"Si–Ga–Si": [119, 122]}, "centre's_charge_e": {"intrinsic": 0.15, "Bader": 0.32}, "dipole_moment_D": 0.08, "highest_filled_level_eV": -7.26, "orbital_gap_eV": 4.66, "zero_point_energy_kJ_per_mol": 190.5, "entropy_at_298_K_J_per_mol_K": 419, "strongest_harmonic_infrared_bands_[cm⁻¹,km/mol]": [[836, 955], [930, 106], [2182, 215], [2199, 252], [2208, 277]], "atoms_Å": "Ga 0.000 0.000 0.000; Si -1.634 0.377 1.727; H -1.049 0.800 3.028; H -2.600 1.424 1.291; H -2.407 -0.877 1.957; Si -0.752 -0.670 -2.187; H -2.154 -0.261 -2.476; H 0.119 -0.144 -3.273; H -0.694 -2.160 -2.247; Si 2.357 0.270 0.399; H 2.739 0.037 1.819; H 3.187 -0.618 -0.460; H 2.709 1.680 0.061"}}], "notes_on_the_results": {"remarks": ["The dimer is bridged by 2 SiH3."]}, "run_times": ["search over shapes, conformers and spins, with the learned potential OrbMol-v2, 2 runs (13 to 26 atoms): 17 to 410 s each on 4 vCPUs (AMD EPYC).", "PBE0-D3(BJ) relaxations and vibrations, in the DFT code (26 atoms): 1,105 s on 16 vCPUs (AMD EPYC).", "single points in four functionals, with PBE0's charges and bond orders, in the DFT code (26 atoms): 109 s on 16 vCPUs (AMD EPYC).", "PBE0-D3(BJ) relaxations and vibrations, in the DFT code (13 atoms): 199 s on 4 vCPUs (AMD EPYC).", "single points in four functionals, with PBE0's charges and bond orders, in the DFT code (13 atoms): 103 s on 4 vCPUs (AMD EPYC).", "CCSD(T) in a triple-zeta basis, and MP2 in a quadruple-zeta one, in the DFT code (26 atoms): 36 s on one H100.", "CCSD(T) in a triple-zeta basis, and MP2 in a quadruple-zeta one, in the DFT code (13 atoms): 47 s on 16 vCPUs (AMD EPYC)."]}